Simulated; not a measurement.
{"series": "On LaF₃(0001), a reagent hands one acac to one La atom, and leaves with one of the surface's halogen atoms", "what_changes": "the reagent", "about": "These values are gathered from the members' own records, and the series may have further members that aren't given here. A pair of members is compared in the methods that have both. The methods disagree on it if two put it in opposite orders, each by more than any stated margin, and it's otherwise too close to tell if one is within that margin. Signs are counted likewise. A percentage is null where the mean size is within the margin. Agreement between methods doesn't show that they're right.", "quantities": [{"quantity": "the barrier from the lowest earlier minimum on the surface to the saddle, in eV", "methods_and_checks": ["A model of a step in thermal atomic layer etching. Materials and reagents are varied systematically, so this pair needn't be a known or workable etch. A star marks what is bound to the surface. Each gas is the one written molecule, though some would condense or form dimers, as those of Al and Ga do strongly. Plane-wave PAW DFT on slabs in the DFT code, with no zero-point terms. A learned potential proposed the structures, r²SCAN+rVV10 converged them, and any other method is a single point on those. This sort missed our check against the temperatures at which chlorosilanes begin to exchange Cl for F on fluoride powders, which tests only an order. Over 14 cases, the path's highest point over the free reagent in r²SCAN+rVV10 put 16 of 22 like pairs (73%) in the measured order, where the mark was 75% and chance gives 50%. No other reagent or sort of surface was tested. Si(CH₃)₄, which doesn't react, lay above SiCl₄ on 5 of the 5 fluorides that have both values, where the mark was 5 of 6. No single step's measured barrier was found. RPBE has no dispersion term, so can put a state that dispersion binds, as it does a large adsorbed molecule, far too high. The methods' agreement is therefore also counted without it. A search with twice the effort and another seed led DFT to a highest saddle or a product over 0.1 eV lower in 8 of 28 repeated cases (by up to 1.19 eV), and to another sort of outcome in 3. On bare oxides alone, it found a lower one in 4 of 7. "], "members": [{"member": "Hacac", "note": "F* + Hacac → acac* + HF. acac is acetylacetonate. H goes to a bridging F of the same La atom. The path starts after a move of one of the surface's F, whose barrier is unknown. In r²SCAN+rVV10 this path's own products lie 0.7 eV above the saddle. No path was converged up to one of its minima, so a higher saddle may lie there. Its own record lists a doubt.", "r²SCAN+rVV10": 1.05, "HSE06-D3(BJ)": 0.93, "rev-vdW-DF2": 0.91, "RPBE": 0.74, "ωB97M-V": 1.05}, {"member": "Sn(acac)₂", "note": "F* + Sn(acac)₂ → acac* + SnF(acac). acac is acetylacetonate. Sn goes to a bridging F that isn't bonded to that La atom. The Sn–F bond is already made at the path's start, and its forming may have a barrier. In r²SCAN+rVV10 this path's own products lie 0.6 eV above the saddle. In r²SCAN+rVV10 another proposed path, which wasn't followed, has a saddle 0.3 eV lower. Once the gas had left, the ligand moved to another atom. Only a later part of the step has a saddle."}, {"member": "Zn(acac)₂", "note": "F* + Zn(acac)₂ → acac* + ZnF(acac). acac is acetylacetonate. Zn goes to a bridging F of the same La atom. The Zn–F bond is already made at the path's start, and its forming may have a barrier. In r²SCAN+rVV10 this path's own products lie 1.7 eV above the saddle.", "r²SCAN+rVV10": 1.04, "HSE06-D3(BJ)": 1.03, "rev-vdW-DF2": 0.97, "RPBE": 1.1, "ωB97M-V": 1.04}], "agreement": {"margin": 0.03, "all methods but RPBE": {"on_each_member's_sign": {"agree": 2, "disagree": 0}, "on_each_pair's_order": {"agree": 0, "disagree": 0, "too_close_to_tell": 1}}, "all methods": {"on_each_member's_sign": {"agree": 2, "disagree": 0}, "on_each_pair's_order": {"agree": 0, "disagree": 0, "too_close_to_tell": 1}}, "HSE06-D3(BJ) against r²SCAN+rVV10": {"on_each_member's_sign": {"agree": 2, "disagree": 0}, "on_each_pair's_order": {"agree": 0, "disagree": 0, "too_close_to_tell": 1}, "mean_difference": -0.065, "mean_absolute_difference_as_percent_of_the_mean_size": 6.2, "mean_absolute_difference_in_changes_between_members_as_percent_of_their_mean_size": null}, "rev-vdW-DF2 against r²SCAN+rVV10": {"on_each_member's_sign": {"agree": 2, "disagree": 0}, "on_each_pair's_order": {"agree": 0, "disagree": 0, "too_close_to_tell": 1}, "mean_difference": -0.105, "mean_absolute_difference_as_percent_of_the_mean_size": 10.0, "mean_absolute_difference_in_changes_between_members_as_percent_of_their_mean_size": null}, "ωB97M-V against r²SCAN+rVV10": {"on_each_member's_sign": {"agree": 2, "disagree": 0}, "on_each_pair's_order": {"agree": 0, "disagree": 0, "too_close_to_tell": 1}, "mean_difference": 0.0, "mean_absolute_difference_as_percent_of_the_mean_size": 0.0, "mean_absolute_difference_in_changes_between_members_as_percent_of_their_mean_size": null}, "RPBE against r²SCAN+rVV10": {"on_each_member's_sign": {"agree": 2, "disagree": 0}, "on_each_pair's_order": {"agree": 0, "disagree": 0, "too_close_to_tell": 1}, "mean_difference": -0.125, "mean_absolute_difference_as_percent_of_the_mean_size": 17.7, "mean_absolute_difference_in_changes_between_members_as_percent_of_their_mean_size": null}}}, {"quantity": "the saddle's energy from the gas, in eV", "methods_and_checks": ["A model of a step in thermal atomic layer etching. Materials and reagents are varied systematically, so this pair needn't be a known or workable etch. A star marks what is bound to the surface. Each gas is the one written molecule, though some would condense or form dimers, as those of Al and Ga do strongly. Plane-wave PAW DFT on slabs in the DFT code, with no zero-point terms. A learned potential proposed the structures, r²SCAN+rVV10 converged them, and any other method is a single point on those. This sort missed our check against the temperatures at which chlorosilanes begin to exchange Cl for F on fluoride powders, which tests only an order. Over 14 cases, the path's highest point over the free reagent in r²SCAN+rVV10 put 16 of 22 like pairs (73%) in the measured order, where the mark was 75% and chance gives 50%. No other reagent or sort of surface was tested. Si(CH₃)₄, which doesn't react, lay above SiCl₄ on 5 of the 5 fluorides that have both values, where the mark was 5 of 6. No single step's measured barrier was found. RPBE has no dispersion term, so can put a state that dispersion binds, as it does a large adsorbed molecule, far too high. The methods' agreement is therefore also counted without it. A search with twice the effort and another seed led DFT to a highest saddle or a product over 0.1 eV lower in 8 of 28 repeated cases (by up to 1.19 eV), and to another sort of outcome in 3. On bare oxides alone, it found a lower one in 4 of 7. "], "members": [{"member": "Hacac", "note": "F* + Hacac → acac* + HF. acac is acetylacetonate. H goes to a bridging F of the same La atom. The path starts after a move of one of the surface's F, whose barrier is unknown. In r²SCAN+rVV10 this path's own products lie 0.7 eV above the saddle. No path was converged up to one of its minima, so a higher saddle may lie there. Its own record lists a doubt.", "r²SCAN+rVV10": -0.25, "HSE06-D3(BJ)": -0.35, "rev-vdW-DF2": -0.15, "RPBE": 0.78, "ωB97M-V": -0.32}, {"member": "Sn(acac)₂", "note": "F* + Sn(acac)₂ → acac* + SnF(acac). acac is acetylacetonate. Sn goes to a bridging F that isn't bonded to that La atom. The Sn–F bond is already made at the path's start, and its forming may have a barrier. In r²SCAN+rVV10 this path's own products lie 0.6 eV above the saddle. In r²SCAN+rVV10 another proposed path, which wasn't followed, has a saddle 0.3 eV lower. Once the gas had left, the ligand moved to another atom. Only a later part of the step has a saddle."}, {"member": "Zn(acac)₂", "note": "F* + Zn(acac)₂ → acac* + ZnF(acac). acac is acetylacetonate. Zn goes to a bridging F of the same La atom. The Zn–F bond is already made at the path's start, and its forming may have a barrier. In r²SCAN+rVV10 this path's own products lie 1.7 eV above the saddle.", "r²SCAN+rVV10": -0.96, "HSE06-D3(BJ)": -1.01, "rev-vdW-DF2": -0.58, "RPBE": 1.49, "ωB97M-V": -1.06}], "agreement": {"margin": 0.03, "all methods but RPBE": {"on_each_member's_sign": {"agree": 2, "disagree": 0}, "on_each_pair's_order": {"agree": 1, "disagree": 0}}, "all methods": {"on_each_member's_sign": {"agree": 0, "disagree": 2}, "on_each_pair's_order": {"agree": 0, "disagree": 1}}, "HSE06-D3(BJ) against r²SCAN+rVV10": {"on_each_member's_sign": {"agree": 2, "disagree": 0}, "on_each_pair's_order": {"agree": 1, "disagree": 0}, "mean_difference": -0.075, "mean_absolute_difference_as_percent_of_the_mean_size": 12.4, "mean_absolute_difference_in_changes_between_members_as_percent_of_their_mean_size": 7.0}, "rev-vdW-DF2 against r²SCAN+rVV10": {"on_each_member's_sign": {"agree": 2, "disagree": 0}, "on_each_pair's_order": {"agree": 1, "disagree": 0}, "mean_difference": 0.24, "mean_absolute_difference_as_percent_of_the_mean_size": 39.7, "mean_absolute_difference_in_changes_between_members_as_percent_of_their_mean_size": 39.4}, "ωB97M-V against r²SCAN+rVV10": {"on_each_member's_sign": {"agree": 2, "disagree": 0}, "on_each_pair's_order": {"agree": 1, "disagree": 0}, "mean_difference": -0.085, "mean_absolute_difference_as_percent_of_the_mean_size": 14.0, "mean_absolute_difference_in_changes_between_members_as_percent_of_their_mean_size": 4.2}, "RPBE against r²SCAN+rVV10": {"on_each_member's_sign": {"agree": 0, "disagree": 2}, "on_each_pair's_order": {"agree": 0, "disagree": 1}, "mean_difference": 1.74, "mean_absolute_difference_as_percent_of_the_mean_size": 287.6, "mean_absolute_difference_in_changes_between_members_as_percent_of_their_mean_size": 200.0}}}, {"quantity": "the adsorption energy, in eV", "methods_and_checks": ["A model of a step in thermal atomic layer etching. Materials and reagents are varied systematically, so this pair needn't be a known or workable etch. A star marks what is bound to the surface. Each gas is the one written molecule, though some would condense or form dimers, as those of Al and Ga do strongly. Plane-wave PAW DFT on slabs in the DFT code, with no zero-point terms. A learned potential proposed the structures, r²SCAN+rVV10 converged them, and any other method is a single point on those. This sort missed our check against the temperatures at which chlorosilanes begin to exchange Cl for F on fluoride powders, which tests only an order. Over 14 cases, the path's highest point over the free reagent in r²SCAN+rVV10 put 16 of 22 like pairs (73%) in the measured order, where the mark was 75% and chance gives 50%. No other reagent or sort of surface was tested. Si(CH₃)₄, which doesn't react, lay above SiCl₄ on 5 of the 5 fluorides that have both values, where the mark was 5 of 6. No single step's measured barrier was found. RPBE has no dispersion term, so can put a state that dispersion binds, as it does a large adsorbed molecule, far too high. The methods' agreement is therefore also counted without it. A search with twice the effort and another seed led DFT to a highest saddle or a product over 0.1 eV lower in 8 of 28 repeated cases (by up to 1.19 eV), and to another sort of outcome in 3. On bare oxides alone, it found a lower one in 4 of 7. "], "members": [{"member": "Hacac", "note": "F* + Hacac → acac* + HF. acac is acetylacetonate. Its own record lists a doubt.", "r²SCAN+rVV10": -1.3, "HSE06-D3(BJ)": -1.28, "rev-vdW-DF2": -1.06, "RPBE": 0.03, "ωB97M-V": -1.38}, {"member": "Sn(acac)₂", "note": "No reliable value was found."}, {"member": "Zn(acac)₂", "note": "F* + Zn(acac)₂ → acac* + ZnF(acac). acac is acetylacetonate. The gas is bound as an adduct, by its Zn to the surface's F.", "r²SCAN+rVV10": -2.0, "HSE06-D3(BJ)": -2.04, "rev-vdW-DF2": -1.56, "RPBE": 0.39, "ωB97M-V": -2.1}], "agreement": {"margin": 0.03, "all methods but RPBE": {"on_each_member's_sign": {"agree": 2, "disagree": 0}, "on_each_pair's_order": {"agree": 1, "disagree": 0}}, "all methods": {"on_each_member's_sign": {"agree": 0, "disagree": 1, "too_close_to_tell": 1}, "on_each_pair's_order": {"agree": 0, "disagree": 1}}, "HSE06-D3(BJ) against r²SCAN+rVV10": {"on_each_member's_sign": {"agree": 2, "disagree": 0}, "on_each_pair's_order": {"agree": 1, "disagree": 0}, "mean_difference": -0.01, "mean_absolute_difference_as_percent_of_the_mean_size": 1.8, "mean_absolute_difference_in_changes_between_members_as_percent_of_their_mean_size": 8.6}, "rev-vdW-DF2 against r²SCAN+rVV10": {"on_each_member's_sign": {"agree": 2, "disagree": 0}, "on_each_pair's_order": {"agree": 1, "disagree": 0}, "mean_difference": 0.34, "mean_absolute_difference_as_percent_of_the_mean_size": 20.6, "mean_absolute_difference_in_changes_between_members_as_percent_of_their_mean_size": 28.6}, "ωB97M-V against r²SCAN+rVV10": {"on_each_member's_sign": {"agree": 2, "disagree": 0}, "on_each_pair's_order": {"agree": 1, "disagree": 0}, "mean_difference": -0.09, "mean_absolute_difference_as_percent_of_the_mean_size": 5.5, "mean_absolute_difference_in_changes_between_members_as_percent_of_their_mean_size": 2.9}, "RPBE against r²SCAN+rVV10": {"on_each_member's_sign": {"agree": 0, "disagree": 1, "too_close_to_tell": 1}, "on_each_pair's_order": {"agree": 0, "disagree": 1}, "mean_difference": 1.86, "mean_absolute_difference_as_percent_of_the_mean_size": 112.7, "mean_absolute_difference_in_changes_between_members_as_percent_of_their_mean_size": 151.4}}}, {"quantity": "the reaction energy, in eV", "methods_and_checks": ["A model of a step in thermal atomic layer etching. Materials and reagents are varied systematically, so this pair needn't be a known or workable etch. A star marks what is bound to the surface. Each gas is the one written molecule, though some would condense or form dimers, as those of Al and Ga do strongly. Plane-wave PAW DFT on slabs in the DFT code, with no zero-point terms. A learned potential proposed the structures, r²SCAN+rVV10 converged them, and any other method is a single point on those. This sort missed our check against the temperatures at which chlorosilanes begin to exchange Cl for F on fluoride powders, which tests only an order. Over 14 cases, the path's highest point over the free reagent in r²SCAN+rVV10 put 16 of 22 like pairs (73%) in the measured order, where the mark was 75% and chance gives 50%. No other reagent or sort of surface was tested. Si(CH₃)₄, which doesn't react, lay above SiCl₄ on 5 of the 5 fluorides that have both values, where the mark was 5 of 6. No single step's measured barrier was found. RPBE has no dispersion term, so can put a state that dispersion binds, as it does a large adsorbed molecule, far too high. The methods' agreement is therefore also counted without it. A search with twice the effort and another seed led DFT to a highest saddle or a product over 0.1 eV lower in 8 of 28 repeated cases (by up to 1.19 eV), and to another sort of outcome in 3. On bare oxides alone, it found a lower one in 4 of 7. "], "members": [{"member": "Hacac", "note": "F* + Hacac → acac* + HF. acac is acetylacetonate. The surface after is in the lowest form that was found with the ligand on that atom, and not the path's own. Its own record lists a doubt.", "r²SCAN+rVV10": -0.02, "rev-vdW-DF2": 0.06, "RPBE": 0.73, "HSE06-D3(BJ)": -0.16, "ωB97M-V": -0.13}, {"member": "Sn(acac)₂", "note": "F* + Sn(acac)₂ → acac* + SnF(acac). acac is acetylacetonate. Once the gas had left, the ligand moved to another atom. Its own record lists a doubt.", "r²SCAN+rVV10": -0.25, "HSE06-D3(BJ)": -0.38, "rev-vdW-DF2": -0.19, "RPBE": 0.18, "ωB97M-V": -0.28}, {"member": "Zn(acac)₂", "note": "F* + Zn(acac)₂ → acac* + ZnF(acac). acac is acetylacetonate. The surface after is in the lowest form that was found with the ligand on that atom, and not the path's own.", "r²SCAN+rVV10": 0.54, "rev-vdW-DF2": 0.47, "RPBE": 0.99, "HSE06-D3(BJ)": 0.39, "ωB97M-V": 0.44}], "agreement": {"margin": 0.03, "all methods but RPBE": {"on_each_member's_sign": {"agree": 2, "disagree": 1}, "on_each_pair's_order": {"agree": 3, "disagree": 0}}, "all methods": {"on_each_member's_sign": {"agree": 1, "disagree": 2}, "on_each_pair's_order": {"agree": 3, "disagree": 0}}, "rev-vdW-DF2 against r²SCAN+rVV10": {"on_each_member's_sign": {"agree": 2, "disagree": 0, "too_close_to_tell": 1}, "on_each_pair's_order": {"agree": 3, "disagree": 0}, "mean_difference": 0.0233, "mean_absolute_difference_as_percent_of_the_mean_size": 25.9, "mean_absolute_difference_in_changes_between_members_as_percent_of_their_mean_size": 19.0}, "HSE06-D3(BJ) against r²SCAN+rVV10": {"on_each_member's_sign": {"agree": 2, "disagree": 0, "too_close_to_tell": 1}, "on_each_pair's_order": {"agree": 3, "disagree": 0}, "mean_difference": -0.14, "mean_absolute_difference_as_percent_of_the_mean_size": 51.9, "mean_absolute_difference_in_changes_between_members_as_percent_of_their_mean_size": 2.5}, "ωB97M-V against r²SCAN+rVV10": {"on_each_member's_sign": {"agree": 2, "disagree": 0, "too_close_to_tell": 1}, "on_each_pair's_order": {"agree": 3, "disagree": 0}, "mean_difference": -0.08, "mean_absolute_difference_as_percent_of_the_mean_size": 29.6, "mean_absolute_difference_in_changes_between_members_as_percent_of_their_mean_size": 10.1}, "RPBE against r²SCAN+rVV10": {"on_each_member's_sign": {"agree": 1, "disagree": 1, "too_close_to_tell": 1}, "on_each_pair's_order": {"agree": 3, "disagree": 0}, "mean_difference": 0.543, "mean_absolute_difference_as_percent_of_the_mean_size": 201.2, "mean_absolute_difference_in_changes_between_members_as_percent_of_their_mean_size": 40.5}}}]}